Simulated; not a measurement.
{"formula": "Pd2Zn", "space_group": "Pnma", "property": "phonon spectrum", "method": {"name": "harmonic phonons by finite displacements in r²SCAN", "program": "The DFT code for the forces and phonopy 4.13 for the interpolation, with our own scripts for the force constants and sums", "known_error": "In our tests on crystals that r²SCAN makes metals without moments, the entropy at 298 K was typically 2% from the measured one and at worst 13% too low (13 crystals), the highest optical frequency at Γ, without any longitudinal shift, typically 4% and at worst 14% (14), and the zone's boundary wasn't tested."}, "notes": ["The force constants are from frozen waves at 10 distinct wavevectors, on a superlattice that is at least 10 Å across.", "The electrons are smeared by 0.15 eV, which weakens any anomaly that comes from the Fermi surface.", "The sums over the modes are given whether or not the crystal survives to each temperature, and leave out anharmonicity, thermal expansion and the electrons' part.", "The k-points can move a metal's low modes far: in our tests a denser mesh raised one by half in one metal, and made a large imaginary one real in another.", "An instability that the Fermi surface causes between the calculated wavevectors could be missed, as could a weak one to a uniform strain.", "The Debye temperature is that of a Debye spectrum with the same mean frequency, and can lie far from the usual one, which rests on the sound waves.", "The dispersion's lines are in the reciprocal axes of the conventional cell, and run from Γ up to the wave that doubles the primitive cell. A point with * is interpolated, which is least sure for the lowest branches, and can make a real mode imaginary.", "Wavevectors q are in the reciprocal axes of the conventional cell."], "caution": "The crystal's structure or ground state is in some doubt; see the notes after the results.", "values": {"has_imaginary_modes": false, "highest_frequency_cm-1": 237, "optical_frequencies_at_gamma_cm-1": [68, 70, 76, 85, 90, 95, 102, 103, 108, 113, 120, 125, 134, 135, 136, 147, 156, 160, 162, 171, 175, 177, 183, 189, 200, 204, 204, 205, 211, 211, 218, 226, 228], "frequencies_at_zone_boundary_cm-1": {"q = (0, 0, 1/2)": [38, 38, 52, 52, 86, 86, 97, 97, 105, 105, 108, 108, 115, 115, 122, 122, 125, 125, 149, 149, 150, 150, 162, 162, 186, 186, 202, 202, 202, 202, 211, 211, 220, 220, 225, 225], "q = (1/2, 0, 0)": [52, 52, 62, 62, 84, 84, 105, 105, 109, 109, 111, 111, 120, 120, 140, 140, 141, 141, 160, 160, 162, 162, 170, 170, 176, 176, 182, 182, 203, 203, 203, 203, 213, 213, 215, 215], "q = (0, 1/2, 0)": [60, 60, 68, 68, 78, 78, 91, 91, 92, 92, 95, 95, 110, 110, 122, 122, 140, 140, 146, 146, 161, 161, 167, 167, 177, 177, 197, 197, 201, 201, 212, 212, 222, 222, 236, 236], "q = (1/2, 1/2, 0)": [67, 67, 67, 67, 88, 88, 88, 88, 114, 114, 114, 114, 130, 130, 130, 130, 147, 147, 147, 147, 163, 163, 163, 163, 177, 177, 177, 177, 207, 207, 207, 207, 220, 220, 220, 220], "q = (0, 1/2, 1/2)": [68, 68, 73, 73, 80, 80, 96, 96, 99, 99, 108, 108, 115, 115, 116, 116, 124, 124, 150, 150, 150, 150, 160, 160, 186, 186, 186, 186, 204, 204, 216, 216, 227, 227, 233, 233], "q = (1/2, 0, 1/2)": [68, 68, 76, 76, 88, 88, 95, 95, 113, 113, 118, 118, 124, 124, 133, 133, 144, 144, 153, 153, 157, 157, 159, 159, 174, 174, 182, 182, 206, 206, 211, 211, 213, 213, 213, 213], "q = (1/2, 1/2, 1/2)": [78, 78, 78, 78, 94, 94, 94, 94, 117, 117, 117, 117, 125, 125, 125, 125, 142, 142, 142, 142, 158, 158, 158, 158, 179, 179, 179, 179, 208, 208, 208, 208, 221, 221, 221, 221]}, "dispersion_cm-1": {"(ζ, 0, 0)": {"ζ = 0": [0, 0, 0, 68, 70, 76, 85, 90, 95, 102, 103, 108, 113, 120, 125, 134, 135, 135, 147, 156, 160, 162, 171, 175, 177, 183, 189, 200, 204, 204, 205, 211, 211, 218, 226, 228], "ζ = 1/4*": [27, 33, 70, 73, 75, 82, 90, 95, 99, 103, 104, 111, 115, 119, 126, 129, 144, 151, 152, 153, 160, 161, 167, 175, 177, 181, 184, 200, 201, 203, 205, 211, 211, 211, 221, 223], "ζ = 1/2": [52, 52, 62, 62, 84, 84, 105, 105, 109, 109, 111, 111, 120, 120, 140, 140, 141, 141, 160, 160, 162, 162, 170, 170, 176, 176, 182, 182, 203, 203, 203, 203, 213, 213, 215, 215]}, "(0, ζ, 0)": {"ζ = 0": [0, 0, 0, 68, 70, 76, 85, 90, 95, 102, 103, 108, 113, 120, 125, 134, 135, 135, 147, 156, 160, 162, 171, 175, 177, 183, 189, 200, 204, 204, 205, 211, 211, 218, 226, 228], "ζ = 1/4*": [42, 45, 64, 70, 71, 74, 79, 93, 95, 98, 102, 108, 111, 112, 115, 124, 131, 137, 146, 154, 155, 167, 171, 176, 176, 181, 189, 199, 204, 207, 207, 212, 219, 220, 225, 234], "ζ = 1/2": [60, 60, 68, 68, 78, 78, 91, 91, 92, 92, 95, 95, 110, 110, 122, 122, 140, 140, 146, 146, 161, 161, 167, 167, 177, 177, 197, 197, 201, 201, 212, 212, 222, 222, 236, 236]}, "(0, 0, ζ)": {"ζ = 0": [0, 0, 0, 68, 70, 76, 85, 90, 95, 102, 103, 108, 113, 120, 125, 134, 135, 135, 147, 156, 160, 162, 171, 175, 177, 183, 189, 200, 204, 204, 205, 211, 211, 218, 226, 228], "ζ = 1/4*": [20, 26, 50, 57, 75, 81, 82, 94, 99, 103, 109, 109, 115, 115, 128, 131, 133, 139, 140, 144, 157, 161, 164, 165, 183, 188, 194, 200, 203, 205, 207, 212, 214, 220, 224, 227], "ζ = 1/2": [38, 38, 52, 52, 86, 86, 97, 97, 105, 105, 108, 108, 115, 115, 122, 122, 125, 125, 149, 149, 150, 150, 162, 162, 186, 186, 202, 202, 202, 202, 211, 211, 220, 220, 225, 225]}}, "density_of_states": {"bin_width_cm-1": 20, "percent_of_modes": [0, 1, 2, 9, 10, 14, 12, 12, 10, 7, 16, 6]}, "mean_frequency_cm-1": 144, "mean_frequency_by_element_cm-1": {"Pd": 136, "Zn": 161}, "debye_temperature_of_the_mean_frequency_K": 277, "widest_gap_cm-1": 0, "zero_point_energy_meV_per_atom": 26.8, "vibrational_free_energy_meV_per_atom": {"50 K": 26, "100 K": 22, "200 K": 1, "298 K": -32, "600 K": -175, "1000 K": -425}, "vibrational_entropy_J_per_K_mol_atoms": {"50 K": 3.9, "100 K": 12.9, "200 K": 27.1, "298 K": 36.4, "600 K": 53.4, "1000 K": 66.1}, "isochoric_heat_capacity_J_per_K_mol_atoms": {"50 K": 8.4, "100 K": 17.5, "200 K": 22.6, "298 K": 23.8, "600 K": 24.7, "1000 K": 24.8}, "isochoric_specific_heat_at_298_K_J_per_g_K": 0.257, "mean_on_site_force_constant_N_per_m": {"Pd": 131, "Zn": 110}, "rms_displacement_along_one_axis_at_298_K_Å": {"Pd": 0.08, "Zn": 0.088}, "rms_displacement_along_one_axis_at_0_K_Å": {"Pd": 0.037, "Zn": 0.043}, "rms_displacement_by_axis_at_298_K_Å": {"Pd": {"a": 0.081, "b": 0.08, "c": 0.08}, "Zn": {"a": 0.097, "b": 0.082, "c": 0.084}}}, "structure": {"cell": {"a": 5.349, "b": 4.151, "c": 7.742}, "sites": [["Pd", "4c", 0.0403, 0.25, 0.2233], ["Pd", "4c", 0.1717, 0.25, 0.5692], ["Zn", "4c", 0.1849, 0.25, 0.9006]], "relaxed_in": "r²SCAN", "starting_structure": "a calculated one from the Materials Project"}, "ground_state": {"method": "r²SCAN", "program": "dft", "energy_above_hull_meV_per_atom": 0, "magnetic_order": "none"}, "notes_on_the_results": {"notes": ["The zone's boundary is listed only where a wave doubles the cell. The softest mode there has 75% of its kinetic energy on Pd and 25% on Zn, and moves the atoms mostly along a.", "The spectrum has no gap wider than 6 cm⁻¹.", "The remaining notes are on the crystal's structure and ground state.", "Learned potentials relaxed some other structures of this formula and put them higher, and DFT didn't calculate them, so one may still be lower."]}, "run_times": {"this_property": ["r²SCAN single point, 69 runs: from 16 s (12 atoms, 720 k-points) to 9.7 min (48 atoms, 180 k-points) on 16 vCPUs, summing to 3.8 h.", "phonopy, phonon spectrum and thermal properties from given force constants (12 atoms): 2 s on 4 vCPUs (AMD EPYC).", "phonopy, phonon density of states from given force constants (12 atoms): 2 s on 4 vCPUs (AMD EPYC).", "phonopy, phonon dispersion from given force constants (12 atoms): 2 s on 4 vCPUs (AMD EPYC).", "Together these used 60 vCPU-hours."]}}